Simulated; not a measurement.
{"formula": "LiNb3O8", "space_group": "P2_1/c", "property": "the electronic and static permittivities, Born charges and optical vibrations at Γ", "method": {"name": "the dielectric response, starting from the crystal as relaxed in BLYP", "program": "our DFT code", "run_in": "BLYP", "as_run": ["Our DFT code calculated the response to a field and the vibrations at Γ by perturbation theory in BLYP, for the relaxed crystal. The k-mesh may be coarse for the vibrations. It wasn't refined further, since a small error in their forces would change the static permittivity by under 4%."], "by_quantity": ["birefringence: BLYP, of the electrons alone, at long wavelengths; in size", "refractive index: BLYP, of the electrons alone, at long wavelengths"], "in_general": "Perturbation theory gives the electronic permittivity and, except in most magnets, the Born charges. Where it can't take the ground state's functional, another stands in. Harmonic vibrations give the ions' part. Against measurements, r²SCAN's electronic permittivity was typically 5% off (HSE06's 2%), at worst 31% high or 66% low, and the top frequency 3%. Across 120 crystals, r²SCAN's static permittivity was typically 4% off below 20, and 21% above. Our DFT code gives the electrons' response and force constants. A repeat uses VASP. Our own scripts take slopes where runs give only forces or Berry phases, impose symmetry and sum rules, find the modes, and apply Gonze and Lee's formulas."}, "notes": ["Our DFT code calculated the response to a field and the vibrations at Γ by perturbation theory in BLYP, for the relaxed crystal. The k-mesh may be coarse for the vibrations. It wasn't refined further, since a small error in their forces would change the static permittivity by under 4%."], "values": {"electronic_permittivity": 5.38, "static_permittivity": 40.1, "refractive_index": 2.32, "birefringence": 0.138, "lowest_optical_vibration_at_Γ_in_cm⁻¹": 58, "highest_vibration_at_Γ_without_the_longitudinal_shift_in_cm⁻¹": 864, "highest_vibration_at_Γ_with_the_longitudinal_shift_in_cm⁻¹": 867}, "structure": {"cell": {"a": 7.697, "b": 5.11, "c": 15.665, "beta": 106.4}, "sites": [["Li", "4e", 0.2124, 0.2415, 0.0696], ["Nb", "4e", 0.0179, 0.7352, 0.1655], ["Nb", "4e", 0.2535, 0.7388, 0.4252], ["Nb", "4e", 0.496, 0.2295, 0.3326], ["O", "4e", -0.0055, 0.0532, 0.0986], ["O", "4e", 0.0799, 0.5884, 0.7813], ["O", "4e", 0.1445, 0.0572, 0.4482], ["O", "4e", 0.2329, 0.6009, 0.1539], ["O", "4e", 0.2881, 0.0846, 0.847], ["O", "4e", 0.3483, 0.6061, 0.538], ["O", "4e", 0.421, 0.0627, 0.2223], ["O", "4e", 0.4558, 0.5771, 0.8991]], "relaxed_in": "BLYP", "starting_structure": "a measured one from the Crystallography Open Database"}, "notes_on_the_results": {"notes": ["Electronic permittivity ε∞, with the ions held: 5.66 along b, and from 5.02 to 5.47 in the plane of a and c, with a mean of 5.38. Well below the gap and above the vibrations, the mean gives a refractive index of 2.320, and the birefringence is 0.138.", "Born charges in e, as means over directions, with their range over an element's sites: Li +1.37, Nb +6.10 to +7.36, O −2.79 to −2.46.", "Static permittivity, with the ions free and the cell held: 45.6 along b, and from 25.0 to 49.6 in the plane of a and c, with a mean of 40.1. Of the 34.7 that the ions add to the mean, 5.17 comes from the vibration at 74 cm⁻¹ (kinetic energy 87% Nb and 11% O). The polar vibrations' mean frequency, weighted by what each adds and taken over inverse squares, is 142 cm⁻¹.", "Optical vibrations at Γ, without the longitudinal shift, run from 58 to 864 cm⁻¹, and number 141. The lowest one's kinetic energy is 73% Nb and 27% O, and the highest one's 94% O. With the field that a long polar wave brings, the highest frequency in any direction is 867 cm⁻¹."]}, "run_times": {"this_calculation": ["Our DFT code, BLYP DFPT Γ-point phonons, permittivity and Born charges with their ground state (48 atoms, 18 k-points, 18-point k-mesh for the density and further k-points of its own for the field's response): 1.9 min on 16 vCPUs (AMD EPYC)."]}}